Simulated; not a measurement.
{"formula": "Bi2O2Te0.75Se0.25", "space_group": "I4/mmm", "property": "random alloy", "of": {"alloy": "Bi2O2Te1-xSex", "x": 0.25}, "method": {"name": "r²SCAN on a special quasirandom cell of 120 atoms, at 0 K and without the entropy of mixing; the gap is HSE06's without spin–orbit coupling, self-consistent on one k-point, plus what a dense mesh adds in the end members, and with degenerate band edges averaged", "program": "The DFT code, and icet 4.0 for the arrangement", "known_error": "In our tests on 56 compounds of Tl, Pb or Bi, HSE06 without spin–orbit coupling missed the measured gap by 0.5 eV on average, and was usually too wide; in 15 alloys, mostly of tetrahedral semiconductors, its bowing was 0.2 eV off on average."}, "notes": ["In our tests two codes' mixing energies differed by up to 1.3 meV per atom, which here would be 0.03 eV in the interaction parameter.", "Our list of phases has no other structure of this formula, so none was compared.", "Coordinates of k are in the reciprocal axes of the conventional cell."], "caution": "Some of these results are doubtful; see the notes after them.", "values": {"band_gap_eV": 0.63, "band_gap_with_spin_orbit_eV": null, "gap_type": "indirect", "valence_top_at": "near k = (0.52, 0, 0)", "conduction_bottom_at": "Γ", "least_direct_gap_at_the_points_calculated_eV": 1.83, "gaps_to_the_conduction_edge_at_other_points_eV": {"zone-boundary point k = (0.5, 0.5, 0)": 0.76}, "bowing_at_this_x_eV": -0.58, "end_members_gaps_in_this_structure_eV": {"Bi2O2Te": 0.3, "Bi2O2Se": 1.09}, "mixing_energy_meV_per_atom": 3.8, "interaction_parameter_eV_per_shared_site": 0.1, "formation_energy_eV_per_atom": -0.973, "density_g_per_cm3": 9.32, "volume_Å3_per_atom": 20.15, "volume_above_vegards_law_percent": 1.2}, "structure": {"cell": {"a": 3.974, "c": 12.757}, "sites": [["Bi", "4e", 0, 0, 0.3468], ["O", "4d", 0, 0.5, 0.25], [{"Te": 0.75, "Se": 0.25}, "2a", 0, 0, 0]], "relaxed_in": "r²SCAN", "starting_structure": "one between the relaxed Bi2O2Te and Bi2O2Se, both begun in the structure of Bi2O2Te, which is a calculated one from the Materials Project"}, "ground_state": {"method": "r²SCAN", "program": "dft", "energy_above_hull_meV_per_atom": 4}, "notes_on_the_results": {"notes": ["The gap lies 0.1 eV above the line between the end members', and may be too wide by about as much, since so small a cell lacks the larger clusters that would narrow it. The bowing is in the same doubt.", "The gap with spin–orbit coupling has no value, since an end member's gap in r²SCAN is too narrow for the coupling's change to be told. Taken as it stands, the coupling's change of −0.24 eV would give 0.39 eV.", "The structure is the supercell's average, in Bi2O2Te's symmetry, and the atoms lie up to 0.31 Å from its sites. A learned potential took the relaxation's first steps, and DFT finished it.", "The formation energy is relative to rhombohedral Bi, O₂ molecules, trigonal Te and trigonal Se."]}, "run_times": {"this_property": ["r²SCAN single point, 7 runs (5 atoms): from 3 s (147 k-points) to 9 s (192 k-points) on 4 vCPUs (AMD EPYC), summing to 42 s.", "r²SCAN relaxation, 4 runs (5 atoms): from 7 s (200 k-points, 5 steps) to 9 s (400 k-points, 3 steps) on 4 vCPUs (AMD EPYC), summing to 32 s.", "r²SCAN relaxation (120 atoms, 2×2×2 k-mesh, 10 steps): 6.4 min on 16 vCPUs (AMD EPYC).", "r²SCAN single point with band energies, 6 runs (5 atoms): from 5 s (24 k-points, bands at 6 k-points) to 9 s (243 k-points, bands at 129 k-points) on 4 vCPUs (AMD EPYC), summing to 40 s.", "r²SCAN single point with band energies (120 atoms, 1 k-point, bands at 11 k-points): 91 s on 16 vCPUs (AMD EPYC).", "r²SCAN+SOC single point with band energies, 3 runs (5 atoms): from 8 s (147 k-points, bands at 9 k-points) to 10 s (24 k-points, bands at 6 k-points) on 4 vCPUs (AMD EPYC), summing to 27 s.", "The learned potential PET-MAD, first guess at the structure, which DFT may not use (5 atoms): 16 s on 4 vCPUs (AMD EPYC).", "The learned potential PET-MAD, relaxations of the shaken end members, with the choice of their supercell (120 atoms): 65 s on 4 vCPUs (AMD EPYC).", "HSE06 single point with band energies, 4 runs (5 atoms, bands at 6 k-points): from 16 s (24 k-points) to 20 s (147 k-points) on 16 vCPUs (AMD EPYC), summing to 70 s.", "icet and the learned potential PET-MAD, search for a special quasirandom structure, and its relaxation to start DFT from (120 atoms): 80 s on 4 vCPUs (AMD EPYC).", "HSE06 single point with unfolded bands (120 atoms, 1 k-point, bands at 4 k-points): 79 min on 32 vCPUs (AMD EPYC).", "Together these used 45 vCPU-hours.", "Of these, the runs added for a random alloy's supercell (methods run: r²SCAN, a learned potential, HSE06, r²SCAN+SOC) used 45 vCPU-hours.", "A calculation may also rest on runs that weren't added for it.", "Its runs, timed or not, include those on its pure end members."]}}